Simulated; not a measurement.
{"property": "migration barrier, by several methods", "host": "SiC", "host_structure": "3C", "defect": "interstitial Mg", "charge": 2, "unpaired_electrons": 0, "definition": "The highest point of the lowest path that was found on which the guest can travel without end in at least one direction, counted from the defect's lowest form (a form is a relaxed local minimum), at a fixed charge and spin. As for diffusion in equilibrium, the path needn't pass through that form, though a guest that starts there has to get out of it first. The guest may take a host atom's site while that atom stays beside it (within 3.3 Å for the lowest form, unless the path has a lower one, and about 4.7 Å on the way, or 0.3 Å more in the larger cell). It leaves out the energy to form the defect, and any trapping at others. That path is r²SCAN's, for travel in all three dimensions. Only this charge was tried. It needn't be the stable one at a given Fermi level.", "in_every_method": "The structures are r²SCAN's, in fixed supercells on the host's r²SCAN lattice, and the other methods' values are at those. A method shares the doubts of those that it builds on. There is no zero-point, thermal or spin–orbit term, and the two functionals have no added dispersion term. The values are for supercells with no spin polarisation, and a state with opposite moments on two parts of the defect can be lower. A charged cell has a uniform background, and no correction, which would nearly cancel in a barrier.", "check_against_measurements": "Only the two functionals were set against measurements of anything like this defect. The search can miss a lower form or path, which no later method would mend, and a measured barrier can include trapping or be along a harder direction.", "methods": [{"method": "r²SCAN", "program": "dft", "how": "Plane-wave PAW DFT, on the host's r²SCAN lattice, with the supercell fixed and all atoms free. Forms were relaxed from many starts and joined by climbing-image elastic bands, in r²SCAN at 420 eV, in 128 sites with one mean-value k-point. The search then went on from its low forms and hops in 250 sites with one mean-value k-point. In all it took 56 relaxations and 33 bands in r²SCAN. r²SCAN's barrier is from single points on the deciding structures, at 520 eV with 2×2×2 k-points. Those runs were made earlier, and aren't among the times below.", "known_error": "It missed 10 loosely measured barriers of interstitials, most in nitrides, by 0.43 eV on average (at worst 1.15 too low).", "barrier_eV": 2.61}, {"method": "HSE06", "program": "dft", "how": "r²SCAN's value, plus the change from r²SCAN to HSE06 in self-consistent single points, in 128 sites at 520 eV with one mean-value k-point.", "known_error": "With its own structures it did about as well as r²SCAN on those.", "barrier_eV": 2.61}, {"method": "RPA+ on r²SCAN's orbitals", "program": "dft", "how": "r²SCAN's value, plus the change from r²SCAN to exact exchange with random-phase correlation and a local short-range correction, evaluated once on r²SCAN's orbitals. That is for the whole cell of 128 sites at 500 eV, without the cores' correlation, at the one k-point (½, ½, 0).", "known_error": "It wasn't checked on this sort of defect, and was no nearer than r²SCAN to other guests' measured barriers. Another k-point moved its change by up to 0.24 eV in a test with a small gap, and by 0.03 or less in four others.", "barrier_eV": 2.65, "each_run_with_its_scf": ["25.1 minutes on 32 vCPUs, with 24 GiB", "21.4 minutes on 32 vCPUs, with 24 GiB"]}, {"method": "RPA+ on HSE06's orbitals", "program": "dft", "how": "HSE06's value, plus the change from HSE06 to exact exchange with random-phase correlation and a local short-range correction, evaluated once on HSE06's orbitals. That is for the whole cell of 128 sites at 500 eV, without the cores' correlation, at the one k-point (½, ½, 0).", "known_error": "It wasn't checked on this sort of defect, and was no nearer than r²SCAN to other guests' measured barriers. Other k-points moved its change by up to 0.05 eV in five hops in Si and Ge.", "barrier_eV": 2.64, "each_run_with_its_scf": ["28.1 minutes on 32 vCPUs, with 38 GiB", "28.5 minutes on 32 vCPUs, with 38 GiB"]}, {"method": "CCSD(T) embedded in RPA+", "program": "dft", "how": "The value in RPA+ on HSE06's orbitals, plus the change when coupled cluster with singles, doubles and perturbative triples replaces it for 40 electrons on and around 1 Mg, 4 C and 6 Si, in the same cell and at the same k-point. It keeps about 8 to 11 virtual natural orbitals for each occupied one, with an MP2 correction for more. The rest of the crystal stays in RPA+.", "known_error": "It wasn't checked on this sort of defect, and was no nearer than r²SCAN to other guests' measured barriers. A larger region or more virtual orbitals moved it by up to 0.03 eV in five simple closed-shell hops.", "barrier_eV": 2.65, "each_run_with_its_scf_and_rpa": ["54.7 minutes on 32 vCPUs, with 38 GiB", "52.3 minutes on 32 vCPUs, with 38 GiB"]}], "warnings_in_those_runs": {"correlation_precision": "With these settings, the correlated method runs partly below double precision."}, "structures": {"about": "r²SCAN's places in the smaller cell, in Å, of the atoms near the change, at the minimum and then at the saddle, where like atoms are paired by nearness. The saddle needn't lie beside the minimum, so the arrows needn't show a single hop, and an atom's periodic image may be nearer to the guest than the place that is shown. A star marks CCSD(T)'s region.", "unit_cell_ang": [[4.356, 0.0, 0.0], [0.0, 4.356, 0.0], [0.0, 0.0, 4.356]], "supercell_ang": [[0.0, 8.713, 8.713], [8.713, 0.0, 8.713], [8.713, 8.713, 0.0]], "atoms": ["Mg* 0.00 0.00 0.00 → -0.62 0.62 -0.62", "C* -1.12 1.12 1.12 → -1.13 1.13 1.18", "C* -1.12 -1.12 -1.12 → -1.14 -1.18 -1.13", "C* 1.12 1.12 -1.12 → 1.18 1.13 -1.13", "C* 1.12 -1.12 1.12 → 1.06 -1.06 1.06", "Si* 0.00 0.00 -2.35 → 0.11 -0.11 -2.49", "Si* -2.35 0.00 0.00 → -2.49 -0.12 0.11", "Si* 0.00 2.35 0.00 → 0.12 2.49 0.11", "Si* 2.35 0.00 0.00 → 2.21 0.01 -0.01", "Si* 0.00 -2.35 0.00 → -0.01 -2.21 -0.01", "Si* 0.00 0.00 2.35 → -0.01 0.01 2.21", "Si -2.19 2.19 -2.19 → -2.18 2.18 -2.18", "C -3.30 1.10 -1.11 → -3.28 1.07 -1.07", "C -1.11 3.30 -1.11 → -1.07 3.28 -1.07", "C -1.11 1.11 -3.30 → -1.08 1.07 -3.28"]}, "run_times": ["r²SCAN single point, in the DFT code, 2 runs (129 atoms): 12 to 13 s each on 16 vCPUs (AMD EPYC).", "HSE06 single point, in the DFT code, 2 runs (129 atoms): 48 to 63 s each on 16 vCPUs (AMD EPYC).", "RPA+ single point on r²SCAN's orbitals, in the DFT code, 2 runs (129 atoms): 1,283 to 1,508 s each on 32 vCPUs (AMD EPYC).", "RPA+ single point on HSE06's orbitals, in the DFT code, 2 runs (129 atoms): 1,691 to 1,712 s each on 32 vCPUs (AMD EPYC).", "CCSD(T) within RPA+ single point on HSE06's orbitals, in the DFT code, 2 runs (129 atoms): 3,138 to 3,283 s each on 32 vCPUs (AMD EPYC)."]}